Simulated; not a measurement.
{"formula": "Ag2NiScF7", "space_group": "Imm2", "property": "infrared spectrum", "method": {"name": "r²SCAN+U (U = 2.4 eV on Ni), from the harmonic vibrations at Γ and the Born charges, with those charges from Berry phases, and with the electronic permittivity in HSE06", "program": "dft", "known_error": "In our tests of r²SCAN on 200 measured infrared and Raman lines of 41 crystals, half of the frequencies were within 1.6% and nine in ten within 7%, soft ones worst, but no intensity was compared with a measurement; none of those tests was on a magnet."}, "notes": ["In our tests HSE06's electronic permittivity was 5% below the measured one in MnO, and 7 to 25% below PBEsol+U's in four oxides.", "By symmetry, the optical modes are 12A2, seen in Raman spectra alone; and 19A1 + 15B1 + 17B2, seen in both Raman and infrared spectra.", "Only a few kinds of bond are examined in naming a mode's motion, so it may also stretch others.", "The lines are at their harmonic, transverse frequencies. Stability away from Γ wasn't calculated. Intensities are areas, averaged over directions and for a mole of the formula as it's written. A relative one has the largest as 100, and is null where symmetry forbids the line. Brackets give the direction of the field that is absorbed. Only the main shares of the kinetic energy are given.", "The remaining notes are on the crystal's structure and ground state.", "In our tests on five chlorides and bromides, the gap in r²SCAN with a U was up to 1.5 eV too narrow. We have tested no fluoride, whose gap may be several eV too narrow.", "r²SCAN+U can choose the wrong magnetic order, or give one to a crystal that really has none."], "caution": "Some of these results are doubtful; see the notes after them.", "values": {"infrared_active_lines": 51, "strongest_line_cm-1": 484, "its_intensity_km_per_mol": 553, "total_intensity_km_per_mol": 3104, "highest_polar_longitudinal_frequency_cm-1": 593, "lines": [{"frequency_cm-1": 2, "symmetry": "A2", "relative_intensity": null, "raman_active": true, "kinetic_energy": "F 95%"}, {"frequency_cm-1": 25, "symmetry": "B2 (∥ b)", "relative_intensity": 2, "raman_active": true, "kinetic_energy": "Ag 85%"}, {"frequency_cm-1": 25, "symmetry": "B1 (∥ a)", "relative_intensity": 0, "raman_active": true, "kinetic_energy": "Ag 95%"}, {"frequency_cm-1": 26, "symmetry": "A1 (∥ c)", "relative_intensity": 0, "raman_active": true, "kinetic_energy": "Ag 95%"}, {"frequency_cm-1": 49, "symmetry": "A1 (∥ c)", "relative_intensity": 4, "raman_active": true, "kinetic_energy": "Ag 80%"}, {"frequency_cm-1": 55, "symmetry": "A2", "relative_intensity": null, "raman_active": true, "kinetic_energy": "Ag 75%, F 17%"}, {"frequency_cm-1": 59, "symmetry": "B2 (∥ b)", "relative_intensity": 0, "raman_active": true, "kinetic_energy": "Ag 65%, Sc 17%, F 16%"}, {"frequency_cm-1": 63, "symmetry": "B1 (∥ a)", "relative_intensity": 0, "raman_active": true, "kinetic_energy": "Ag 86%"}, {"frequency_cm-1": 63, "symmetry": "A2", "relative_intensity": null, "raman_active": true, "kinetic_energy": "Ag 94%"}, {"frequency_cm-1": 64, "symmetry": "A1 (∥ c)", "relative_intensity": 0, "raman_active": true, "kinetic_energy": "Ag 78%, F 15%"}, {"frequency_cm-1": 68, "symmetry": "B2 (∥ b)", "relative_intensity": 3, "raman_active": true, "kinetic_energy": "Ag 49%, F 32%, Ni 15%"}, {"frequency_cm-1": 85, "symmetry": "B2 (∥ b)", "relative_intensity": 0, "raman_active": true, "kinetic_energy": "F 94%"}, {"frequency_cm-1": 92, "symmetry": "A1 (∥ c)", "relative_intensity": 5, "raman_active": true, "kinetic_energy": "Ag 48%, F 27%, Ni 19%"}, {"frequency_cm-1": 99, "symmetry": "B1 (∥ a)", "relative_intensity": 7, "raman_active": true, "kinetic_energy": "Ag 47%, F 26%, Ni 26%"}, {"frequency_cm-1": 106, "symmetry": "B1 (∥ a)", "relative_intensity": 0, "raman_active": true, "kinetic_energy": "F 60%, Ni 26%"}, {"frequency_cm-1": 114, "symmetry": "B2 (∥ b)", "relative_intensity": 0, "raman_active": true, "kinetic_energy": "F 100%"}, {"frequency_cm-1": 138, "symmetry": "B2 (∥ b)", "relative_intensity": 6, "raman_active": true, "kinetic_energy": "F 71%, Ag 20%"}, {"frequency_cm-1": 138, "symmetry": "A2", "relative_intensity": null, "raman_active": true, "kinetic_energy": "F 37%, Ni 33%, Sc 18%"}, {"frequency_cm-1": 142, "symmetry": "B1 (∥ a)", "relative_intensity": 0, "raman_active": true, "kinetic_energy": "F 97%"}, {"frequency_cm-1": 143, "symmetry": "A1 (∥ c)", "relative_intensity": 4, "raman_active": true, "kinetic_energy": "F 74%"}, {"frequency_cm-1": 147, "symmetry": "A2", "relative_intensity": null, "raman_active": true, "kinetic_energy": "F 94%"}, {"frequency_cm-1": 150, "symmetry": "A1 (∥ c)", "relative_intensity": 0, "raman_active": true, "kinetic_energy": "F 72%"}, {"frequency_cm-1": 154, "symmetry": "A1 (∥ c)", "relative_intensity": 8, "raman_active": true, "kinetic_energy": "F 61%, Sc 18%"}, {"frequency_cm-1": 157, "symmetry": "A2", "relative_intensity": null, "raman_active": true, "kinetic_energy": "F 90%"}, {"frequency_cm-1": 173, "symmetry": "A2", "relative_intensity": null, "raman_active": true, "kinetic_energy": "F 83%"}, {"frequency_cm-1": 174, "symmetry": "B2 (∥ b)", "relative_intensity": 6, "raman_active": true, "kinetic_energy": "F 84%"}, {"frequency_cm-1": 175, "symmetry": "B1 (∥ a)", "relative_intensity": 17, "raman_active": true, "kinetic_energy": "F 63%, Ni 22%"}, {"frequency_cm-1": 181, "symmetry": "A1 (∥ c)", "relative_intensity": 0, "raman_active": true, "kinetic_energy": "F 99%"}, {"frequency_cm-1": 184, "symmetry": "B2 (∥ b)", "relative_intensity": 15, "raman_active": true, "kinetic_energy": "F 63%, Sc 28%"}, {"frequency_cm-1": 188, "symmetry": "B1 (∥ a)", "relative_intensity": 2, "raman_active": true, "kinetic_energy": "F 94%"}, {"frequency_cm-1": 192, "symmetry": "B2 (∥ b)", "relative_intensity": 0, "raman_active": true, "kinetic_energy": "F 100%"}, {"frequency_cm-1": 195, "symmetry": "A2", "relative_intensity": null, "raman_active": true, "kinetic_energy": "F 87%"}, {"frequency_cm-1": 196, "symmetry": "B1 (∥ a)", "relative_intensity": 21, "raman_active": true, "kinetic_energy": "F 55%, Ni 32%"}, {"frequency_cm-1": 202, "symmetry": "A1 (∥ c)", "relative_intensity": 10, "raman_active": true, "kinetic_energy": "F 72%, Sc 17%"}, {"frequency_cm-1": 205, "symmetry": "A2", "relative_intensity": null, "raman_active": true, "kinetic_energy": "F 90%"}, {"frequency_cm-1": 211, "symmetry": "B1 (∥ a)", "relative_intensity": 2, "raman_active": true, "kinetic_energy": "F 77%"}, {"frequency_cm-1": 227, "symmetry": "B2 (∥ b)", "relative_intensity": 5, "raman_active": true, "kinetic_energy": "F 96%"}, {"frequency_cm-1": 236, "symmetry": "A1 (∥ c)", "relative_intensity": 0, "raman_active": true, "kinetic_energy": "F 71%"}, {"frequency_cm-1": 251, "symmetry": "B2 (∥ b)", "relative_intensity": 32, "raman_active": true, "kinetic_energy": "F 58%, Sc 24%"}, {"frequency_cm-1": 258, "symmetry": "A1 (∥ c)", "relative_intensity": 2, "raman_active": true, "kinetic_energy": "F 88%"}, {"frequency_cm-1": 271, "symmetry": "B1 (∥ a)", "relative_intensity": 0, "raman_active": true, "kinetic_energy": "F 100%"}, {"frequency_cm-1": 274, "symmetry": "A1 (∥ c)", "relative_intensity": 0, "raman_active": true, "kinetic_energy": "F 96%"}, {"frequency_cm-1": 289, "symmetry": "B2 (∥ b)", "relative_intensity": 0, "raman_active": true, "kinetic_energy": "F 99%"}, {"frequency_cm-1": 291, "symmetry": "A1 (∥ c)", "relative_intensity": 0, "raman_active": true, "kinetic_energy": "F 100%"}, {"frequency_cm-1": 329, "symmetry": "A1 (∥ c)", "relative_intensity": 2, "raman_active": true, "kinetic_energy": "Ni 62%, F 21%, Sc 17%", "motion": "stretches Ni–F"}, {"frequency_cm-1": 337, "symmetry": "B2 (∥ b)", "relative_intensity": 2, "raman_active": true, "kinetic_energy": "Ni 49%, Sc 27%, F 24%", "motion": "stretches Ni–F"}, {"frequency_cm-1": 354, "symmetry": "A1 (∥ c)", "relative_intensity": 34, "raman_active": true, "kinetic_energy": "Ni 55%, F 32%", "motion": "stretches Ni–F"}, {"frequency_cm-1": 366, "symmetry": "B1 (∥ a)", "relative_intensity": 21, "raman_active": true, "kinetic_energy": "Ni 36%, F 32%, Sc 32%", "motion": "stretches Ni–F"}, {"frequency_cm-1": 370, "symmetry": "A2", "relative_intensity": null, "raman_active": true, "kinetic_energy": "Ni 34%, F 33%, Sc 32%", "motion": "stretches Ni–F"}, {"frequency_cm-1": 379, "symmetry": "B2 (∥ b)", "relative_intensity": 1, "raman_active": true, "kinetic_energy": "F 100%", "motion": "stretches Sc–F"}, {"frequency_cm-1": 399, "symmetry": "A1 (∥ c)", "relative_intensity": 0, "raman_active": true, "kinetic_energy": "F 100%", "motion": "stretches Sc–F"}, {"frequency_cm-1": 401, "symmetry": "B1 (∥ a)", "relative_intensity": 0, "raman_active": true, "kinetic_energy": "F 100%", "motion": "stretches Ni–F"}, {"frequency_cm-1": 412, "symmetry": "B2 (∥ b)", "relative_intensity": 12, "raman_active": true, "kinetic_energy": "F 55%, Sc 45%", "motion": "stretches Sc–F"}, {"frequency_cm-1": 416, "symmetry": "A1 (∥ c)", "relative_intensity": 87, "raman_active": true, "kinetic_energy": "F 59%, Sc 41%", "motion": "stretches Sc–F"}, {"frequency_cm-1": 433, "symmetry": "A2", "relative_intensity": null, "raman_active": true, "kinetic_energy": "F 100%", "motion": "stretches Sc–F and Ni–F"}, {"frequency_cm-1": 462, "symmetry": "B1 (∥ a)", "relative_intensity": 81, "raman_active": true, "kinetic_energy": "F 78%, Ni 17%", "motion": "stretches Ni–F"}, {"frequency_cm-1": 484, "symmetry": "B2 (∥ b)", "relative_intensity": 100, "raman_active": true, "kinetic_energy": "F 71%, Sc 28%", "motion": "stretches Sc–F"}, {"frequency_cm-1": 489, "symmetry": "A1 (∥ c)", "relative_intensity": 18, "raman_active": true, "kinetic_energy": "F 70%, Sc 29%", "motion": "stretches Sc–F"}, {"frequency_cm-1": 501, "symmetry": "A2", "relative_intensity": null, "raman_active": true, "kinetic_energy": "F 69%, Sc 30%", "motion": "stretches Sc–F"}, {"frequency_cm-1": 512, "symmetry": "B1 (∥ a)", "relative_intensity": 43, "raman_active": true, "kinetic_energy": "F 75%, Sc 22%", "motion": "stretches Sc–F and Ni–F"}, {"frequency_cm-1": 534, "symmetry": "B2 (∥ b)", "relative_intensity": 2, "raman_active": true, "kinetic_energy": "F 99%", "motion": "stretches Sc–F and Ni–F"}, {"frequency_cm-1": 541, "symmetry": "B1 (∥ a)", "relative_intensity": 3, "raman_active": true, "kinetic_energy": "F 99%", "motion": "stretches Ni–F"}, {"frequency_cm-1": 561, "symmetry": "A1 (∥ c)", "relative_intensity": 0, "raman_active": true, "kinetic_energy": "F 100%", "motion": "stretches Sc–F and Ni–F"}]}, "structure": {"cell": {"a": 7.432, "b": 10.525, "c": 7.778}, "sites": [["Ag", "4c", 0.2421, 0, 0], ["Ag", "4d", 0, 0.2658, 0.2105], ["Ni", "4c", 0.2481, 0, 0.4618], ["Sc", "4d", 0, 0.2481, 0.7148], ["F", "2a", 0, 0, 0.371], ["F", "2b", 0, 0.5, 0.0482], ["F", "4d", 0, 0.1545, 0.944], ["F", "4d", 0, 0.3487, 0.4907], ["F", "8e", 0.1978, 0.1325, 0.6392], ["F", "8e", 0.1999, 0.3666, 0.7848]], "relaxed_in": "r²SCAN+U (U = 2.4 eV on Ni)", "starting_structure": "a calculated one from the Materials Cloud three-dimensional crystals database, as copied in the data set Massive Atomic Diversity"}, "ground_state": {"method": "r²SCAN+U", "program": "dft", "energy_above_hull_meV_per_atom": 14, "magnetic_order": "antiferromagnetic"}, "notes_on_the_results": {"notes": ["The second strongest line, at 416 cm⁻¹, is 87% as strong as the strongest, so a small error could make them change places.", "The Born charges, as means over directions and each element's atoms, are 1.37 for Ag, 2.21 for Ni, 3.73 for Sc and −1.24 for F. A line's dipole needn't follow from the mean Born charges, since their principal values run from −1.94 to −0.76 for F.", "The lowest vibration at Γ, at 2 cm⁻¹, is too near zero to tell whether the crystal would distort.", "The stiffness against its softest strain is too small, or too uncertain, to tell whether the structure is mechanically stable."]}, "run_times": {"this_property": ["r²SCAN+U finite-difference Γ-point phonons with their ground state (22 atoms, 48 k-points, spin-polarised): 78 min on 16 vCPUs (AMD EPYC).", "r²SCAN+U single point with Berry-phase polarisation, 43 runs (22 atoms, 4×4×4 k-mesh, spin-polarised): 92 s to 3.2 min each on 16 vCPUs (AMD EPYC), summing to 98 min.", "HSE06 single point (22 atoms, 16 k-points, spin-polarised): 94 s on 16 vCPUs (AMD EPYC).", "HSE06 DFPT permittivity and Born charges with their ground state (22 atoms, 16 k-points, spin-polarised): 17 min on 32 vCPUs (AMD EPYC).", "Together these used 57 vCPU-hours."]}}